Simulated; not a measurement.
{"formula": "TbPtSi", "space_group": "Pnma", "property": "optical response and colour of a metal", "method": {"name": "r²SCAN", "program": "our DFT code", "known_error": "In our tests on 21 metals, its reflectance near 633 nm missed the measured one by 4 percentage points in the median, but by 19 to 28 in copper, TiN and AuAl₂, and in an earlier test by 38 in VN."}, "notes": ["The spectrum is that of independent particles, without local fields or spin–orbit coupling. The free electrons' damping isn't calculated, but taken as 0.1 eV. The transitions between bands are smeared by 0.1 eV, and their lifetimes, which would smooth peaks and dips, are left out.", "A reflectance is a flat surface's at normal incidence, and the colour is that of its mirror reflection in daylight. They and ε are means over polarisations. The film is free-standing and has that mean ε, and the sunlight is AM1.5G. The sphere is far smaller than the wavelength, and a value for a range is a mean over photon energy.", "The 4f electrons of Tb are held in the core, so every transition from or to them is missing.", "The lowest plasmon is taken as the first energy at which ε₁ rises through zero with an ε₂ under 2, or under 5 if that zero is sharp. The strongest peak of energy loss can lie far higher. Over 8 eV ε₁ often grazes zero, so the plasmon can be many eV wide, and another zero could have counted. Its energy hasn't been tested against measurement.", "The remaining notes are on the crystal's structure and ground state.", "A real form can lie above another if it is made at high pressure or temperature. DFT can also misrank two forms, as r²SCAN puts rutile above anatase, and hcp Co above bcc.", "Tb is calculated as trivalent, with its 4f electrons held in the core, so their moment and levels are left out. Its PAW file is pslibrary's, regenerated with an added f projector that was set by agreement with VASP.", "The ground state's values with spin–orbit coupling are our DFT code's without it, plus the changes that VASP finds in r²SCAN, since our DFT code can't add it with our PAW files that hold 4f electrons in the core."], "structure": {"cell": {"a": 7.037, "b": 4.285, "c": 7.445}, "sites": [["Tb", "4c", 0.004, 0.25, 0.201], ["Pt", "4c", 0.3005, 0.25, 0.9154], ["Si", "4c", 0.1861, 0.25, 0.5877]], "relaxed_in": "r²SCAN", "starting_structure": "a calculated one from the Materials Project"}, "values": {"unscreened_plasma_energy_of_free_electrons_eV": 4.08, "least_unscreened_plasma_energy_over_polarisations_eV": 3.44, "polarisation_of_plasmon_and_onset": "along b", "lowest_plasmon_eV": 16.54, "interband_onset_eV": null, "reflectance_percent": {"450 nm": 40, "550 nm": 45, "633 nm": 47, "650 nm": 47}, "permittivity_at_633_nm": {"ε1": 1.3, "ε2": 15}, "interband_ε2": {"0.5 eV": 39, "0.75 eV": 25, "1 eV": 18, "1.25 eV": 18, "1.5 eV": 20, "2 eV": 14, "3 eV": 11, "5 eV": 9.4}, "colour_CIELAB": {"L*": 72, "a*": 2, "b*": 5, "C*": 5}, "sunlight_absorbed_by_an_opaque_piece_percent": 49, "daylight_through_a_10_nm_film_percent": 35, "width_of_hyperbolic_range_eV": 0.0, "absorption_of_a_small_sphere_in_water_um2_per_um3": {"400 to 700 nm": 18, "700 to 1350 nm": 7.7}, "mean_interband_ε2_from_800_to_2500_nm": 22}, "ground_state": {"method": "r²SCAN", "program": "our DFT code", "energy_above_hull_meV_per_atom": 11, "magnetic_order_without_4f_moments": "none"}, "notes_on_the_results": {"notes": ["The free electrons' plasma energy is 4.08 eV (3.4 along a, 5.0 along b and 3.6 along c). The plasmon is given for light polarised along b, where the crystal conducts best. That polarisation's ε₁ first rises through zero at 1.71 eV, but with an ε₂ of 11 that is too damped to count as a plasmon. The lowest zero that is sharp, or has little loss, is the plasmon at 16.54 eV.", "For light polarised along b, the ε₂ of the transitions between bands is already over 1 at 0.3 eV, the lowest energy that is looked at, so no onset is given. A clear window, in which it stays under 1 just above the plasmon, is looked for only where the plasmon lies under 5 eV.", "At 633 nm, by axis, ε is −2.1 + 20i along a, 0.87 + 12i along b and 5.2 + 13i along c. Depending on the polarisation, it reflects 56% along a, 44% along b and 41% along c, a contrast of 15 points.", "The absorption of a small sphere of it in water has no strong, clear peak between 0.5 and 5 eV, but rises to 43 μm² per μm³ by 5 eV. The sphere's plasmon needs ε₁ near −3.5 and a small ε₂.", "From 0.81 eV to 2.73 eV, ε₁ is negative for one polarisation and positive for another, and that is the widest of several such stretches. But to count as hyperbolic it has to be larger in size than ε₂ in both, and no such range is 0.05 eV wide. Within that stretch it comes nearest at 1.11 eV, where ε is 14 + 19i along a, −13 + 17i along b and −6.3 + 18i along c.", "The remaining notes are on the crystal's structure and ground state.", "The crystal lies 11 meV per atom above another structure of this formula, one from Alexandria in space group Imm2."]}, "run_times": {"this_property": ["Our DFT code, r²SCAN single point with independent-particle optics (12 atoms, 240 k-points, 106 empty bands): 58 min on 4 vCPUs (AMD EPYC)."]}}